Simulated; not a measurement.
{"formula": "HfNi2Ir", "space_group": "P4/mmm", "property": "Mössbauer parameters", "of": {"nucleus": "193Ir"}, "method": {"name": "r²SCAN", "program": "dft", "known_error": "These runs use the DFT code's usual PAW data, as the ground state did."}, "notes": ["The hyperfine field rests on the calculated magnetic order, leaves out its orbital and dipolar parts, which can be as large, and isn't given as a value. It has hardly been tested at this nucleus, and may be several times off.", "Spin–orbit coupling is left out, which can move the gradients at and beside Hf and Ir. In our tests it moved some heavy elements' by next to nothing, and Bi's in Bi₂Se₃ by over half.", "The gradients are those of the magnetic state, whose order, uneven filling of the orbitals or slight distortion can give a site a gradient or an asymmetry that the structure's symmetry forbids."], "caution": "The crystal's structure or ground state is in some doubt; see the notes after the results.", "structure": {"cell": {"a": 3.786, "c": 3.805}, "sites": [["Hf", "1a", 0, 0, 0], ["Ni", "2e", 0, 0.5, 0.5], ["Ir", "1c", 0.5, 0.5, 0]], "relaxed_in": "r²SCAN", "starting_structure": "a calculated one from the Alexandria database"}, "values": {"sites": {"Ir": {"isomer_shift_mm_per_s": 1.09, "quadrupole_splitting_mm_per_s": -1.99, "Vzz_1e21_V_per_m2": -12.9, "asymmetry": 0, "Vzz_axis": "along c", "contact_hyperfine_field_T": null}}}, "ground_state": {"method": "r²SCAN", "program": "dft", "energy_above_hull_meV_per_atom": 0, "magnetic_order": "ferromagnetic"}, "notes_on_the_results": {"notes": ["The parameters are for atoms at rest. Velocities are for the γ ray of 73 keV. The splitting has the sign of eQVzz, for the ground level's tabulated quadrupole moment Q of +751 mb (Stone, IAEA, INDC(NDS)-0833, 2021).", "At Ir the calculation gives a contact hyperfine field of −17.2 T, counted as positive along the crystal's net spin moment.", "By Löwdin's projections in the DFT code, Ir's d orbitals hold 8.10 electrons, and dxy + dx²−y² − (dxz + dyz)/2 − dz² is +0.01, with z along the axis of Vzz. These counts move charge from anions to cations, so they compare only between sites with like neighbours, and to about 0.03 electron. A positive imbalance makes Vzz more positive, but uneven p orbitals, which aren't counted, often outweigh it.", "The isomer shift is against Ir metal, from the density at the nucleus by a straight line that is fitted to the measured shifts of 7 sites. So few sites make the known error itself unsure, and five of them are complex ions, which we calculated in salts of our own choice.", "The remaining notes are on the crystal's structure and ground state.", "DFT often gives a metal weak moments that the real one lacks, so this one's may not be real."]}, "run_times": {"this_property": ["r²SCAN single point with electric field gradients (4 atoms, 17,640 k-points, spin-polarised): 64 s on 16 vCPUs (Intel Xeon).", "r²SCAN single point with electric field gradients on a coarser k-mesh as a check (4 atoms, 6,750 k-points, spin-polarised): 87 s on 4 vCPUs (Intel Xeon).", "r²SCAN single point (4 atoms, 3,920 k-points, spin-polarised): 2.2 min on 4 vCPUs (Intel Xeon).", "Together these used 32 vCPU-minutes."]}}